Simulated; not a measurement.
{"formula": "Cs3Np3SnS8", "space_group": "R-3m", "property": "magnetic ground state among collinear orders", "method": {"name": "r²SCAN+rVV10", "program": "dft", "known_error": "On compounds of Ce, Yb and the actinides in our tests, it told rightly whether a magnet has a net moment or is an antiferromagnet in 29 of 41, and gave moments to 30 of 43 that have no magnetic order."}, "notes": ["The moments are spins alone, and a site's is that within a sphere whose radius is about 0.4 of its atom's shortest bond.", "A label such as S1 counts that element's sites, in the structure's order.", "The values with spin–orbit coupling rest on a further run, with no atom moved and the spins started along c. All the others leave it out. A small change in an actinide's spin doesn't show that the coupling matters little.", "A partly filled 5f shell has several states in r²SCAN, and a calculation can end in one that is up to 0.1 eV per atom above the lowest, with another gap and another ranking of the magnetic orders.", "The moments on neptunium are the spins alone, without the orbital moment, which opposes the spin and is usually as large or larger. The real moments on neptunium, and their order, may be quite different, or they may vanish.", "r²SCAN puts the filled 5f levels of neptunium too high and the empty ones too low, which can close a gap.", "r²SCAN+rVV10 can give a metal moments that are too large, or that the real one lacks, and can choose the wrong order."], "caution": "Some of these results are doubtful; see the notes after them.", "structure": {"cell": {"a": 8.18, "c": 24.239}, "sites": [["Cs", "9d", 0.5, 0, 0.5], ["Np", "9e", 0.5, 0, 0], ["Sn", "3a", 0, 0, 0], ["S", "6c", 0, 0, 0.2724], ["S", "18h", 0.17, 0.83, 0.6078]], "relaxed_in": "r²SCAN+rVV10", "starting_structure": "a calculated one from the Alexandria database"}, "values": {"magnetic_order": "antiferromagnetic", "kind_of_order_is_decided_in_this_method": false, "net_moment_μB_per_formula_unit": 0.0, "site_moments_μB": {"Np": [3.44, -3.44], "S1": [0.07, -0.07], "S2": [0.05, -0.05]}, "with_spin_orbit": {"sizes_of_spin_moments_μB": {"Np": 3.21}}, "without_it_on_the_same_k_points": {"sizes_of_spin_moments_μB": {"Np": 3.44}}, "list_of_orders": [{"order": "the ground state's order (spins opposed in none of the Np–Np pairs at 4.09 Å and all at 8.42 Å)", "energy_meV_per_magnetic_atom": -1.0}, {"order": "parallel spins", "energy_meV_per_magnetic_atom": 0}, {"order": "spins opposed in 2/3 of the Np–Np pairs at 4.09 Å and 2/3 at 8.42 Å", "energy_meV_per_magnetic_atom": 35}, {"order": "spins opposed in 2/3 of the Np–Np pairs at 4.09 Å and 1/3 at 8.42 Å", "energy_meV_per_magnetic_atom": 36}]}, "ground_state": {"method": "r²SCAN+rVV10", "program": "dft", "energy_above_hull_meV_per_atom": 52}, "notes_on_the_results": {"notes": ["By their coarse meshes of k-points, the list's energies can be several meV off.", "The magnetic order is undecided, since the lowest states are too close to rank with confidence. One of them has a net moment of 10.9 μB per formula unit, and the values are for another. Spins are parallel out to 8.18 Å, and opposed in all of the Np–Np pairs at 8.42 Å and in all at 9.36 Å. The spins form alternating (001) layers, 8.1 Å apart.", "This is the lowest state found from six collinear starts. The list's distances and energies, per Np, are from rougher runs with fewer k-points, on the structure relaxed from parallel spins. With the full k-points, and relaxed only where that promised a gain, this state lies 0.4 meV per Np below parallel spins. Relaxing this order promised next to no gain, so its structure is the one to which the parallel start relaxed. The list leaves out further states, from +38 up.", "Spin–orbit coupling takes the ground state's density of states at the Fermi level from 0.32 to 0.41 per eV per atom."]}}